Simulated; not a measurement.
{"material": "amorphous SiO₂/largely crystalline HfO₂ with an oxide layer of Cs", "family": "dipole layers between amorphous silica and largely crystalline hafnia", "design": {"dopant": "Cs", "codopant": null, "share": 50}, "added_cations_1e14_per_cm2": {"Cs": 7.26}, "method": "Learned potentials made this structure. NEP89 quenched the two films, and PET-MAD relaxed them, and then, with every mass set to 25 u, melted the middle of the stack at 5000 K, held it at 3200 K for 4.5 ps, cooled it to 1400 K in 9 ps and then to 100 K, and relaxed it. r²SCAN at 500 eV (PAW, Γ point, dipole correction) then relaxed it for up to 12 steps, towards 0.12 eV/Å. Atoms tagged 0 stayed where the potentials put them, and those tagged 2 moved as one body. The undoped stacks' and crystalline oxides' values were calculated beforehand in the DFT code, with the same PAW files. A threshold shift is the vacuum step of a blank, which is the same stack with a layer of HfO₂, less this stack's.", "check_against_measurements": "This method missed its check: for six elements, differences between mean shifts were 0.32 V off, where 0.25 was allowed and predicting no change gives 0.44. That supports a large change's direction, and not its size. The other quantities are unchecked. No measured shift was compared for Cs.", "limits": "There is no silicon channel, gate metal or fixed charge, and the layer was put at the interface by hand. The potentials have no explicit long-range electrostatics. PET-MAD's energies favour large dipoles more than r²SCAN's do, so it probably exaggerates differences between layers. The slab's free faces can set its gap. The melt's height is fixed by an assumed volume for each oxide, which the added thickness mostly repeats.", "note": "This is one small glass. Its step scatters from glass to glass by 0.6 to 1.2 V, depending on the layer, so only the mean of many is a prediction. A state's shares are as the DFT code divides it among the atoms, and another division would give other shares.", "zero_of_the_shifts": "The blank only adds HfO₂ to HfO₂, which should shift nothing, yet its vacuum step lies 0.26 ± 0.05 V from that of the stack with no layer, for an unknown cause. So the zero of these shifts is unsure by about that much, and those from the blank were mostly more negative than the measured ones.", "threshold_shift_of_all_cells_V": {"mean": -2.41, "standard_error": 0.131, "cells": 118, "mean_from_the_stack_with_no_layer": -2.133}, "left_out_of_the_mean_because": "the gap was under 0.2 eV", "r2SCAN": {"vacuum_step_hafnia_less_silica_eV": 1.64, "slab_gap_eV": 0.038, "highest_filled_state_shares": {"Si": 0.0, "O": 0.96, "Hf": 0.04, "Cs": 0.0}, "lowest_empty_state_shares": {"Si": 0.0, "O": 0.96, "Hf": 0.03, "Cs": 0.01}, "threshold_shift_V": -2.036, "largest_force_left_eV_per_angstrom": 0.735, "dopants": {"Cs": {"effective_coordination_number": 6.0, "oxygen_bond_angstrom": 3.077, "share_of_its_oxygens_on_Si": 0.52, "share_of_its_oxygens_on_Hf": 0.55}}, "Si_O_Si_bridges": 46, "oxygens_on_one_Si": 3, "O_O_bonds": 0}, "structure_from_the_learned_potentials": {"cell_angstrom": [10.5, 10.5, 31.0], "elements": "Si O O Si Si Si Si O O Si Si O Si O O O O O O Si O O Si O O O O Si O Si O Si O O O O O O Si O O O Si O Si O Si Si O Si O Si Si O O Si O O O O O O O Si O Si O O O O O O O O O O Hf O O O O O O Hf Hf O Hf Hf Hf Hf O Hf O O Hf Hf Hf O O O O O O Hf Hf O O O O O O O Hf O O Hf O O O O O Hf O Hf O O O O O O O Hf O Hf O Hf Hf O O O Hf O Hf Hf O Cs Cs Cs Cs Cs O O O Cs Cs Cs", "tags": "111001111100101010001101100110101000101010111000011100101001101101110101111211211211111112111211211121221121112122111221211122121221121121112211111111111111", "positions_angstrom": [[0.816, 0.66, 13.195], [4.442, 4.401, 10.555], [3.538, 8.366, 11.801], [3.596, 3.694, 6.46], [5.059, 10.08, 8.28], [8.427, 4.577, 11.567], [1.6, 5.358, 12.246], [10.095, 10.455, 12.187], [0.097, 2.204, 12.869], [1.933, 8.439, 12.171], [6.963, 6.134, 8.047], [6.933, 4.547, 8.338], [10.081, 9.553, 10.853], [4.485, 0.013, 5.069], [5.639, 5.042, 13.022], [4.47, 0.942, 7.583], [4.713, 0.197, 11.862], [0.477, 1.61, 7.727], [4.698, 9.013, 7.132], [1.615, 8.083, 6.918], [3.022, 4.77, 12.692], [10.455, 5.972, 9.134], [4.222, 6.594, 6.412], [9.808, 4.223, 10.778], [7.411, 3.619, 10.752], [10.227, 4.294, 7.069], [6.672, 10.283, 8.446], [4.771, 9.212, 11.191], [4.484, 2.657, 12.536], [5.058, 1.201, 6.066], [8.634, 4.04, 13.085], [3.952, 9.093, 5.668], [9.984, 10.472, 9.541], [4.401, 7.62, 5.132], [2.312, 8.982, 5.709], [0.42, 6.954, 6.846], [1.578, 6.934, 12.664], [8.428, 6.353, 7.344], [4.285, 3.173, 9.497], [5.656, 6.439, 7.155], [0.986, 8.71, 10.857], [4.059, 3.789, 8.007], [3.654, 1.484, 11.771], [3.376, 2.011, 10.235], [7.097, 3.199, 9.218], [4.502, 2.638, 5.616], [7.608, 0.792, 7.547], [0.862, 3.185, 7.544], [8.03, 2.126, 8.419], [7.483, 7.551, 10.796], [0.583, 0.715, 14.814], [0.65, 4.812, 10.067], [9.959, 5.845, 7.585], [2.048, 3.235, 6.444], [8.755, 8.563, 10.878], [10.395, 0.1, 7.98], [6.95, 7.119, 9.339], [1.39, 3.783, 8.97], [3.802, 5.15, 5.811], [4.474, 9.48, 9.633], [1.575, 9.464, 13.335], [8.996, 0.065, 7.118], [0.56, 4.771, 13.352], [4.527, 4.305, 12.22], [0.916, 9.347, 7.719], [10.098, 3.472, 13.687], [5.711, 2.41, 9.377], [6.196, 8.404, 11.473], [6.688, 1.162, 6.231], [2.284, 1.151, 12.502], [2.917, 7.122, 7.327], [7.988, 6.175, 11.546], [4.306, 2.799, 21.5], [7.581, 4.171, 21.281], [8.926, 7.093, 21.969], [6.788, 0.258, 25.931], [0.559, 7.24, 19.663], [7.921, 1.684, 16.396], [8.718, 6.034, 24.291], [9.401, 9.889, 16.57], [2.357, 7.889, 19.142], [9.982, 3.994, 23.549], [0.956, 8.26, 21.396], [7.037, 10.122, 20.744], [9.816, 1.331, 16.414], [6.534, 6.43, 19.913], [2.85, 9.092, 20.714], [7.859, 2.765, 19.887], [0.311, 2.365, 22.603], [5.316, 5.835, 24.8], [1.666, 3.353, 21.243], [5.677, 2.232, 22.896], [2.472, 3.047, 18.784], [3.628, 9.426, 24.759], [5.267, 7.104, 21.312], [10.391, 5.927, 22.98], [7.655, 7.613, 23.584], [4.735, 8.721, 20.211], [5.325, 0.667, 16.095], [3.582, 0.314, 21.725], [6.7, 4.836, 25.774], [9.997, 3.258, 15.266], [0.42, 7.535, 24.054], [5.548, 9.877, 24.74], [8.336, 5.763, 20.38], [6.707, 8.516, 21.966], [7.462, 2.701, 23.841], [6.125, 6.241, 23.012], [0.015, 5.494, 20.902], [3.533, 7.96, 22.393], [2.04, 2.498, 23.675], [9.038, 4.25, 19.022], [2.792, 0.569, 23.503], [6.114, 7.905, 24.911], [4.693, 0.936, 18.863], [0.636, 3.796, 19.475], [6.626, 1.563, 21.101], [6.434, 0.29, 23.123], [4.674, 4.121, 23.777], [8.972, 9.948, 21.248], [3.562, 6.566, 25.302], [3.144, 4.292, 22.436], [0.126, 1.844, 18.166], [10.367, 0.421, 19.863], [8.597, 9.292, 24.202], [9.941, 0.826, 23.646], [2.025, 0.218, 19.556], [8.953, 2.422, 25.88], [8.318, 0.849, 19.234], [1.889, 5.66, 23.268], [4.508, 1.312, 24.327], [8.469, 8.613, 17.83], [6.492, 2.867, 18.421], [8.23, 0.95, 24.761], [9.144, 6.956, 18.845], [10.274, 9.387, 22.859], [8.354, 4.077, 24.976], [9.862, 2.395, 20.736], [0.851, 0.479, 21.74], [6.858, 9.519, 18.633], [2.512, 7.693, 24.058], [1.507, 9.624, 23.807], [6.378, 0.955, 17.685], [3.36, 1.73, 19.988], [3.922, 5.581, 21.185], [0.308, 6.056, 16.127], [7.447, 4.602, 16.455], [9.152, 8.485, 14.119], [4.119, 5.43, 18.41], [6.956, 1.429, 13.711], [10.32, 9.12, 18.917], [7.836, 7.56, 16.332], [1.15, 5.509, 18.605], [2.774, 9.731, 16.986], [5.496, 7.516, 14.634], [3.226, 2.632, 15.773]]}, "structure_after_r2SCAN": {"cell_angstrom": [10.5, 10.5, 31.0], "elements": "Si O O Si Si Si Si O O Si Si O Si O O O O O O Si O O Si O O O O Si O Si O Si O O O O O O Si O O O Si O Si O Si Si O Si O Si Si O O Si O O O O O O O Si O Si O O O O O O O O O O Hf O O O O O O Hf Hf O Hf Hf Hf Hf O Hf O O Hf Hf Hf O O O O O O Hf Hf O O O O O O O Hf O O Hf O O O O O Hf O Hf O O O O O O O Hf O Hf O Hf Hf O O O Hf O Hf Hf O Cs Cs Cs Cs Cs O O O Cs Cs Cs", "tags": "111001111100101010001101100110101000101010111000011100101001101101110101111211211211111112111211211121221121112122111221211122121221121121112211111111111111", "positions_angstrom": [[0.661, 0.548, 13.08], [4.433, 4.332, 10.57], [3.393, 8.227, 11.677], [3.596, 3.694, 6.46], [5.059, 10.08, 8.28], [8.39, 4.605, 11.567], [1.682, 5.293, 12.225], [9.946, 10.289, 12.151], [-0.189, 2.04, 12.744], [1.798, 8.33, 12.084], [6.963, 6.134, 8.047], [6.933, 4.547, 8.338], [9.975, 9.47, 10.774], [4.485, 0.013, 5.069], [5.813, 4.628, 13.052], [4.47, 0.942, 7.583], [4.503, 0.118, 11.866], [0.477, 1.61, 7.727], [4.698, 9.013, 7.132], [1.615, 8.083, 6.918], [3.203, 5.06, 12.695], [10.498, 5.982, 9.121], [4.222, 6.594, 6.412], [9.769, 4.294, 10.754], [7.433, 3.589, 10.748], [10.227, 4.294, 7.069], [6.672, 10.283, 8.446], [4.631, 9.144, 11.173], [4.184, 2.608, 12.52], [5.058, 1.201, 6.066], [8.711, 4.135, 13.085], [3.952, 9.093, 5.668], [9.958, 10.477, 9.529], [4.401, 7.62, 5.132], [2.312, 8.982, 5.709], [0.42, 6.954, 6.846], [1.349, 6.853, 12.622], [8.428, 6.353, 7.344], [4.284, 3.138, 9.48], [5.656, 6.439, 7.155], [0.858, 8.603, 10.766], [4.059, 3.789, 8.007], [3.469, 1.417, 11.678], [3.347, 1.95, 10.127], [7.097, 3.198, 9.213], [4.502, 2.638, 5.616], [7.608, 0.792, 7.547], [0.862, 3.185, 7.544], [8.03, 2.126, 8.419], [7.359, 7.537, 10.777], [0.541, 0.647, 14.698], [0.65, 4.801, 10.067], [9.959, 5.845, 7.585], [2.048, 3.235, 6.444], [8.621, 8.549, 10.738], [10.395, 0.1, 7.98], [6.851, 7.104, 9.324], [1.39, 3.783, 8.97], [3.802, 5.15, 5.811], [4.439, 9.473, 9.611], [1.511, 9.395, 13.231], [8.996, 0.065, 7.118], [0.78, 4.434, 13.262], [4.537, 4.225, 12.229], [0.916, 9.347, 7.719], [10.097, 3.347, 13.612], [5.72, 2.391, 9.379], [6.072, 8.362, 11.473], [6.688, 1.162, 6.231], [2.036, 1.09, 12.268], [2.917, 7.122, 7.327], [7.894, 6.178, 11.53], [4.388, 2.41, 21.071], [7.649, 3.829, 20.895], [8.999, 6.724, 21.56], [6.834, -0.198, 25.511], [0.643, 6.859, 19.261], [7.751, 1.498, 15.935], [8.764, 5.578, 23.87], [9.327, 9.644, 16.182], [2.469, 7.528, 18.741], [10.028, 3.538, 23.129], [1.03, 7.889, 20.956], [6.901, 9.647, 20.514], [9.664, 1.125, 16.242], [6.548, 6.066, 19.508], [2.934, 8.728, 20.298], [7.918, 2.411, 19.553], [0.347, 1.934, 22.221], [5.361, 5.379, 24.38], [1.725, 2.859, 20.811], [5.706, 1.817, 22.505], [2.525, 2.77, 18.391], [3.674, 8.97, 24.338], [5.271, 6.644, 20.951], [10.428, 5.478, 22.586], [7.7, 7.157, 23.164], [4.897, 8.456, 19.91], [5.466, 0.021, 15.693], [3.629, -0.053, 21.299], [6.746, 4.38, 25.354], [9.98, 3.11, 15.187], [0.466, 7.079, 23.634], [5.594, 9.421, 24.32], [8.364, 5.435, 19.966], [6.68, 8.037, 21.665], [7.508, 2.245, 23.421], [6.15, 5.765, 22.576], [0.075, 5.104, 20.487], [3.57, 7.539, 21.941], [2.086, 2.042, 23.255], [9.047, 3.892, 18.616], [2.838, 0.113, 23.083], [6.159, 7.449, 24.49], [4.663, 0.779, 18.287], [0.664, 3.454, 19.087], [6.69, 1.149, 20.644], [6.479, -0.166, 22.703], [4.72, 3.665, 23.357], [8.936, 9.574, 20.698], [3.607, 6.11, 24.882], [3.171, 3.833, 22.051], [0.286, 1.573, 17.861], [10.45, 0.057, 19.454], [8.642, 8.836, 23.782], [9.986, 0.37, 23.226], [2.096, -0.125, 19.16], [8.998, 1.966, 25.46], [8.574, 0.688, 18.419], [1.934, 5.204, 22.848], [4.554, 0.856, 23.907], [8.537, 8.385, 17.546], [6.509, 2.514, 18.061], [8.276, 0.494, 24.341], [9.205, 6.671, 18.519], [10.316, 8.93, 22.436], [8.4, 3.621, 24.555], [9.857, 1.978, 20.359], [0.894, 0.043, 21.313], [6.95, 9.357, 18.356], [2.557, 7.237, 23.638], [1.552, 9.168, 23.386], [6.432, 0.598, 17.27], [3.366, 1.44, 19.588], [3.928, 5.13, 20.76], [0.229, 5.89, 15.824], [7.283, 4.416, 16.007], [8.93, 8.216, 13.852], [4.119, 5.141, 17.944], [6.992, 1.378, 13.154], [10.467, 8.784, 18.433], [7.829, 7.288, 16.142], [1.186, 5.156, 18.192], [2.352, 9.348, 16.491], [5.32, 7.629, 14.706], [3.16, 2.242, 15.526]]}, "run_times": ["melt and quench of 2 cells with the learned potential PET-MAD, 64 runs (156 atoms): 2,062 to 5,764 s each on 4 vCPUs (AMD EPYC, Intel Xeon).", "r²SCAN relaxation, 125 runs (156 atoms): 145 to 1,074 s each on 16 vCPUs (AMD EPYC, Intel Xeon).", "HSE06 single point, 4 runs (156 atoms): 440 to 993 s each on 16 vCPUs (AMD EPYC, Intel Xeon)."]}